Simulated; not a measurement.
{"formula": "Ba2SmRuO6", "space_group": "Fm-3m", "property": "relaxed structure and formation energy", "method": {"name": "r²SCAN", "program": "our DFT code", "known_error": "On compounds of trivalent lanthanides with 4f in the core in our tests, it missed measured volumes by 1.5% and five formation enthalpies by 0.1 eV per atom on average. Its competing phases and elements may have used any of our builds. Put on one zero, their energies agreed within 0.13 meV per atom in nine of ten, but about one magnetic run in fifty ended in another state."}, "notes": ["A learned potential took the relaxation's first steps, and DFT finished it. No distortion of lower symmetry was looked for, except any that an order of spins or orbitals brings, so the crystal may be unstable against one.", "The hull is built from a list of measured and predicted phases of these elements, in the same method. Most of those were relaxed by a learned potential and then loosely by DFT, which in a few left the potential's cell as it was.", "The formation energy is relative to bcc Ba, rhombohedral Sm, hcp Ru and O₂ molecules.", "Sm is calculated as trivalent, with its 4f electrons held in the core, so their moment and levels are left out. Its PAW file is pslibrary's, regenerated with an added f projector that was set by agreement with VASP.", "Holding 4f in the core leaves false steps in formation energy from one lanthanide to the next. In our tests against measurement, and relative to La₂O₃, the sesquioxides in plain r²SCAN are bound too weakly by 0.4 eV for each Pr, 0.25 for Nd and 0.1 for Sm, and too strongly by up to 0.1 for Tb to Er and 0.2 for Tm. Gd's and Lu's, with 4f in the valence, are 0.15 and 0.2 too weak on that scale. The steps are smaller in alloys. The energy above the hull mostly cancels these steps. A frozen 4f shell overstates the lanthanides' contraction. In our r²SCAN tests against measured cells, insulators' volumes were typically 2% too large with Pr or Nd and 1 to 2% too small with Dy to Tm, against 0.5% too large with Y, La or Lu. Sm's empty 4f level may really lie below the conduction band, and narrow the gap.", "Its gap is called direct or indirect in the zone of the magnetic cell, which is twice as large as the crystal's primitive cell and folds its bands.", "The calculation leaves out spin–orbit coupling, which is strong on Ru, and can change or remove the moments, and with them the order and any gap.", "r²SCAN can choose the wrong magnetic order, or give one to a crystal that really has none."], "caution": "Some of these results are doubtful; see the notes after them.", "structure": {"cell": {"a": 8.454}, "sites": [["Ba", "8c", 0.25, 0.25, 0.25], ["Sm", "4a", 0, 0, 0], ["Ru", "4b", 0.5, 0.5, 0.5], ["O", "24e", 0.2689, 0, 0]], "relaxed_in": "r²SCAN", "before_relaxation": {"source": "a calculated one from the Open Quantum Materials Database", "space_group": "Fm-3m", "cell": {"a": 8.476}, "sites": [["Ba", "8c", 0.25, 0.25, 0.25], ["Sm", "4a", 0, 0, 0], ["Ru", "4b", 0.5, 0.5, 0.5], ["O", "24e", 0.2675, 0, 0]]}}, "values": {"formation_energy_eV_per_atom": -2.694, "energy_above_hull_meV_per_atom": 0, "band_gap_eV": 0.97, "gap_is_direct": false, "least_direct_gap_eV": 1.16, "density_g_per_cm3": 6.84, "volume_Å3_per_atom": 15.1, "magnetic_order_without_4f_moments": "antiferromagnetic", "kind_of_order_is_decided_in_this_method": true, "net_moment_without_4f_moments_μB_per_formula_unit": 0.0, "dimensions_of_bonding": 3, "is_polar": false, "nearest_neighbours_Å": {"Ru–O": 1.95, "Sm–O": 2.27, "Ba–O": 2.99}, "neighbours": {"Ba": "12 O at 2.99 Å [BaO₁₂ cuboctahedron]", "Sm": "6 O at 2.27 Å [SmO₆ octahedron]", "Ru": "6 O at 1.95 Å [RuO₆ octahedron]", "O": "1 Ru at 1.95 Å, 1 Sm at 2.27 Å and 4 Ba at 2.99 Å"}, "shortest_distances_of_other_pairs_Å": {"Ba–Sm": 3.66, "Ba–Ru": 3.66}, "lowest_mixture_of_other_formulas": [{"formula": "Ba3SmRu2O9", "space_group": "P6_3/mmc", "share_of_atoms": 0.375, "formation_energy_eV_per_atom": -2.48, "structure_is_from": "the Materials Project"}, {"formula": "Ba5Ru2O9(O2)", "space_group": "C2/c", "share_of_atoms": 0.225, "formation_energy_eV_per_atom": -2.271, "structure_is_from": "the Materials Project"}, {"formula": "Ba5Ru2O10", "space_group": "C222_1", "share_of_atoms": 0.212, "formation_energy_eV_per_atom": -2.357, "structure_is_by_analogy": true}, {"formula": "Sm2O3", "space_group": "Ia-3", "share_of_atoms": 0.188, "formation_energy_eV_per_atom": -3.729, "structure_is_from": "the Materials Project"}], "energy_above_that_mixture_meV_per_atom": -53}, "notes_on_the_results": {"notes": ["Through its 12 O, Ba shares faces with 6 Ba, 4 Sm and 4 Ru, and corners with 12 Ba. Through its 6 O, Sm shares faces with 8 Ba, and corners with 6 Ru. Through its 6 O, Ru shares faces with 8 Ba, and corners with 6 Sm.", "The Ba₅Ru₂O₁₀ in the mixture lies 10 meV per atom below a measured form, which is in space group P6_3/mmc (COD 4030644).", "Another structure of this formula, one built by analogy with a form of Ba₂LaRuO₆, in space group R-3, is level with the crystal, and has nearly the same volume.", "The relaxed crystal is itself among the listed phases, one built by analogy with a form of Ba₂YRuO₆.", "Without a U, the gap in r²SCAN of a compound with moments on an open d shell can be several times too narrow."]}, "run_times": {"relaxation_and_ground_state": ["The learned potential PET-OMat, first guess at the structure, which DFT may not use (10 atoms): 10 s on 4 vCPUs (AMD EPYC).", "Our DFT code, r²SCAN single point, 9 runs: from 10 s (10 atoms, 5×5×5 k-mesh, light settings) to 28 s (20 atoms, 64 k-points, spin-polarised, light settings) on 4 vCPUs (Intel Xeon), summing to 2.7 min.", "Our DFT code, r²SCAN single point (20 atoms, 150 k-points, spin-polarised): 9 s on 16 vCPUs (Intel Xeon).", "Our DFT code, r²SCAN relaxation (10 atoms, 5×5×5 k-mesh, spin-polarised, 5 steps): 21 s on 4 vCPUs (Intel Xeon).", "Our DFT code, r²SCAN single point with band energies, 2 runs (20 atoms, 150 k-points, spin-polarised): 16 s (bands at 12 k-points) and 29 s (bands at 68 k-points) on 16 vCPUs (Intel Xeon).", "Together these used 27 vCPU-minutes."]}}